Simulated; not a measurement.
{"formula": "Zr4MnPd", "space_group": "P4/mcc", "property": "orbital make-up of the electronic states", "method": {"name": "r²SCAN, with Löwdin's projections of the states", "program": "our DFT code", "known_error": "In our tests on 61 crystals, our DFT code and VASP agreed within 0.05 eV on a centre and 1 point on a share nine times in ten, but another choice of orbitals often changes a share by 10 to 60% of itself, and typically moves a centre by 0.1 eV, or by 0.3 for an early metal's d and 0.7 for a metal's p."}, "notes": ["Our DFT code projects the states on free atoms' orbitals, made orthogonal by Löwdin's method, and our own script averages over energy, so counts and shares are approximate.", "A shell's centre is the mean energy of the middle 80% of its filled states, over all its element's atoms, and its marks are the means around their 10% and 90% points. Its count includes its share of the bonds, so a formally empty shell has one too.", "Energies are from the Fermi level, and states are counted down to −12 eV, or −17 for Zr 4d. A shell may have gaps between its marks, so its centre is a mean and needn't be a level. Weight in a distant band can pull a mark far out, and the centre too.", "Densities of states are of both spins, and are converged to about 5%, except beside narrow peaks and in dips. Those at the Fermi level are averaged over about 0.1 eV, so beside a steep edge they take in its tail.", "The rest of the states lies in shells that aren't named, such as most elements' outer s, or in no orbital, as between the atoms. Most metals' empty p shells aren't projected on, so their neighbours' counts and shares take in part of that weight.", "The remaining notes are on the crystal's structure and ground state.", "r²SCAN can give a metal moments that are too large, or that the real one lacks, and can choose the wrong order."], "values": {"filled_shells": {"Zr 4d": {"electrons_per_atom": 3.1, "centre_eV": -1.38, "lower_mark_eV": -3.7, "upper_mark_eV": -0.2}, "Mn 3d": {"electrons_per_atom": 5.7, "centre_eV": -2.57, "lower_mark_eV": -3.3, "upper_mark_eV": -0.7}, "Pd 4d": {"electrons_per_atom": 9.2, "centre_eV": -3.96, "lower_mark_eV": -4.9, "upper_mark_eV": -2.4}}, "states_at_the_fermi_level_per_eV_per_atom": 0.91, "mean_states_per_eV_per_atom_in_ranges_from_the_fermi_level": {"−1.5 to 0 eV": 1.15, "−0.3 to 0 eV": 1.22, "0 to 0.3 eV": 0.94, "0 to 1.5 eV": 1.06}, "shares_at_the_fermi_level_percent": {"Zr 4d": 74, "Mn 3d": 7, "Pd 4d": 3, "the rest": 17}, "states_at_the_fermi_level_per_eV_per_atom_of_its_element": {"Zr 4d": 1.02, "Mn 3d": 0.36, "Pd 4d": 0.14}}, "structure": {"cell": {"a": 6.703, "c": 5.367}, "sites": [["Zr", "8m", 0.1575, 0.3365, 0], ["Mn", "2a", 0, 0, 0.25], ["Pd", "2c", 0.5, 0.5, 0.25]], "relaxed_in": "r²SCAN", "starting_structure": "a calculated one from the Alexandria database"}, "ground_state": {"method": "r²SCAN", "program": "our DFT code", "energy_above_hull_meV_per_atom": 54, "magnetic_order": "antiferromagnetic"}, "notes_on_the_results": {"notes": ["Within 1.5 eV of the Fermi level the density of states, per eV and atom and averaged over about 0.1 eV, is highest (1.73) at −0.35 eV. It stays above half of that from −1.08 to +0.72 eV. Within 1.5 eV of the Fermi level it is lowest (0.55) at the lower end of that range."]}, "run_times": {"this_property": ["Our DFT code, r²SCAN single point with density of states (24 atoms, 112 k-points, 588-point k-mesh for the density of states, spin-polarised): 1.8 min on 16 vCPUs (AMD EPYC)."]}}